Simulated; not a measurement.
{"formula": "Co4NiGa5", "space_group": "P4/mmm", "property": "relaxed structure and formation energy", "method": {"name": "r²SCAN", "program": "dft", "known_error": "On magnetic metals in our tests, it missed measured formation enthalpies by 0.08 eV per atom and volumes by 2% on average. Its competing phases and elements may have used any of our builds. Put on one zero, their energies agreed within 0.13 meV per atom in nine of ten, but about one magnetic run in fifty ended in another state."}, "notes": ["A learned potential took the relaxation's first steps, and DFT finished it. No distortion of lower symmetry was looked for, except any that an order of spins or orbitals brings, so the crystal may be unstable against one.", "The hull is built from a list of measured and predicted phases of these elements, in the same method. Most of those were relaxed by a learned potential and then loosely by DFT, which in a few left the potential's cell as it was.", "In our tests the cohesive energies of 22 transition metals missed by 0.4 eV per atom on average, and a compound carries its elements' errors in proportion.", "The states at the Fermi level are averaged over about 0.1 eV.", "A label such as Co1 counts that element's sites, in the structure's order.", "The formation energy is relative to ferromagnetic fcc Co (lower in r²SCAN than its usual form), ferromagnetic fcc Ni and α-Ga.", "Our list of phases has no other structure of this formula, so none was compared.", "r²SCAN puts the magnetic metals Cr, Fe and Co too low in energy beside many of their compounds, so one that has been made can seem unstable, most of all where that element is among its competing phases. In our tests, the formation energies of CoSb, Co₂P, Zr₂Co, HfCo₂, FeGe, FeSi and Cr₃Si lay about 0.1 to 0.2 eV per atom above measured ones, but those of Pt's alloys with Cr or Fe (CrPt₃, FePt, FePt₃ and Fe₃Pt) lay about as far below.", "r²SCAN can give a metal moments that are too large, or that the real one lacks, and can choose the wrong order."], "caution": "Some of these results are doubtful; see the notes after them.", "structure": {"cell": {"a": 2.862, "c": 14.33}, "sites": [["Co", "2g", 0, 0, 0.1991], ["Co", "2g", 0, 0, 0.3999], ["Ni", "1a", 0, 0, 0], ["Ga", "1d", 0.5, 0.5, 0.5], ["Ga", "2h", 0.5, 0.5, 0.1013], ["Ga", "2h", 0.5, 0.5, 0.3007]], "relaxed_in": "r²SCAN", "before_relaxation": {"source": "a calculated one from the Alexandria database", "space_group": "P4/mmm", "cell": {"a": 2.842, "c": 14.953}, "sites": [["Co", "2g", 0, 0, 0.2035], ["Co", "2g", 0, 0, 0.4015], ["Ni", "1a", 0, 0, 0], ["Ga", "1d", 0.5, 0.5, 0.5], ["Ga", "2h", 0.5, 0.5, 0.103], ["Ga", "2h", 0.5, 0.5, 0.3021]]}}, "values": {"formation_energy_eV_per_atom": -0.223, "energy_above_hull_meV_per_atom": 16, "cohesive_energy_eV_per_atom": 4.0, "band_gap_eV": 0.0, "states_at_fermi_level_per_eV_per_atom": 0.34, "unenhanced_sommerfeld_coefficient_mJ_per_K2_per_mol_of_atoms": 0.79, "density_g_per_cm3": 9.09, "volume_Å3_per_atom": 11.74, "magnetic_order": "antiferromagnetic", "kind_of_order_is_decided_in_this_method": true, "net_moment_μB_per_formula_unit": 0.0, "dimensions_of_bonding": 3, "is_polar": false, "nearest_neighbours_Å": {"Co–Ga": 2.46, "Ni–Ga": 2.49}, "neighbours": {"Co1": "8 Ga (4 at 2.46 and 4 at 2.49 Å), 1 Ni at 2.85 Å and 5 Co (4 at 2.86 and 1 at 2.88 Å)", "Co2": "8 Ga (4 at 2.47 and 4 at 2.48 Å) and 6 Co (4 at 2.86, 1 at 2.87 and 1 at 2.88 Å)", "Ni": "8 Ga at 2.49 Å, 2 Co at 2.85 Å and 4 Ni at 2.86 Å", "Ga1": "8 Co at 2.48 Å and 6 Ga at 2.86 Å", "Ga2": "4 Co at 2.46 Å, 4 Ni at 2.49 Å and 6 Ga (5 at 2.86 and 1 at 2.90 Å)", "Ga3": "8 Co (4 at 2.47 and 4 at 2.49 Å) and 6 Ga at 2.86 Å"}, "lowest_mixture_of_other_formulas": [{"formula": "CoGa", "space_group": "Pm-3m", "share_of_atoms": 0.7, "formation_energy_eV_per_atom": -0.189, "structure_is_from": "the Materials Project"}, {"formula": "Ni2Ga3", "space_group": "P-3m1", "share_of_atoms": 0.25, "formation_energy_eV_per_atom": -0.426, "structure_is_from": "the Materials Project"}, {"formula": "Co", "share_of_atoms": 0.05}], "energy_above_that_mixture_meV_per_atom": 16}, "notes_on_the_results": {"notes": ["The relaxed crystal is itself among the listed phases, one from Alexandria.", "In its magnetic order, a distortion strains the crystal by up to 1.7%, which is averaged out in the structure that is given."]}, "run_times": {"relaxation_and_ground_state": ["The learned potential PET-OMat, first guess at the structure, which DFT may not use (10 atoms): 10 s on 4 vCPUs (AMD EPYC).", "r²SCAN single point, 9 runs (10 atoms): from 10 s (392 k-points, light settings) to 32 s (392 k-points, spin-polarised, light settings) on 4 vCPUs (AMD EPYC), summing to 2.9 min.", "r²SCAN single point, 19 runs (spin-polarised): from 12 s (20 atoms, 196 k-points, light settings) to 27 s (20 atoms, 432 k-points) on 16 vCPUs (AMD EPYC), summing to 5.9 min.", "r²SCAN relaxation, 4 runs (spin-polarised): from 18 s (10 atoms, 507 k-points, 7 steps) to 35 s (20 atoms, 432 k-points, 5 steps) on 16 vCPUs (AMD EPYC), summing to 97 s.", "r²SCAN single point, 3 runs (20 atoms, spin-polarised, light settings): from 21 s to 59 s (both of those: 200 k-points) on 16 vCPUs (AMD EPYC), summing to 1.8 min.", "r²SCAN single point with band energies (20 atoms, 432 k-points, bands at 184 k-points, spin-polarised): 57 s on 16 vCPUs (AMD EPYC).", "Together these used 2.9 vCPU-hours."]}}